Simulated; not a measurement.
{"property": "binding energies and charge levels of a defect pair", "host": "bixbyite In₂O₃", "formula": "In2O3", "space_group": "Ia-3", "defect": "Ga on a site of In next to an interstitial F", "symbol": "Ga_In–F_i", "method": "The defects' values and the gaps are calculated by DFT, and not measured. The main ones are the hybrid HSE06's, with PBE0's and r²SCAN's beside them where those were obtained. The program is the DFT code, a plane-wave PAW code, at 420 eV, with one mean-value k-point in each supercell. In every functional the cell is held at r²SCAN's lattice, and the host's sites and the distances between them are r²SCAN's. At each charge r²SCAN relaxed many starts in the small cell (sites, bonds made or broken, spins and random moves), and the best of those in the main cell. HSE06 then relaxed the best few at the charges that might be stable, with further starts where a carrier might settle on one atom. PBE0, whose gap is wider, relaxed HSE06's lowest states again. Charged cells have Kumagai and Oba's correction (Phys. Rev. B 89, 195205), by our own code, with the static permittivity. Band edges are the perfect crystal's in the same functional, a hybrid's from a coarse mesh plus r²SCAN's change to a fine one, and they aren't shifted to the measured gap. As a check of the size, r²SCAN's lowest structures were relaxed again in the large cell. There is no spin–orbit coupling, dispersion term or vibrational energy. Each run's spin is collinear and fixed. Open shells with no net spin were tried only on dangling bonds in a covalent crystal, or where some moments had turned over by themselves. Holes on separate anions were mostly tried only with parallel spins, so their net spin is undecided.", "known_error": "Against 60 measured levels of pairs, most of them in Si and none a deep one in an oxide, this method's HSE06 missed by 0.09 eV on average and by at most 0.42, so close levels or spins may be in the wrong order, and 14 of the 60 came out metastable or at or beyond a band's edge. Against 18 measured binding energies HSE06 missed by 0.21 eV on average and by at most 0.74, nearly always binding too strongly. Other functionals' values weren't checked against measurements. Levels in wide-gap oxides and nitrides are probably less sure, since they move with the share of exact exchange. The large cell moved about 95% of r²SCAN's levels and bindings by 0.09 eV or less, though it tends to move a layered host's further. Searching 61 defects again, with three times the random moves, found a lower state in HSE06 for 5 of them, by 0.2 to 0.5 eV, and at 7 of 183 stable charges.", "definitions": "The two parts are nearest neighbours of their kinds of site, and an interstitial lies beside its partner or on an atom beside it. A binding energy is the separate parts' energy less the pair's, so it's positive where they attract. At a fixed charge the parts share it in the cheapest way that their counted states allow, which may leave a hole (h⁺) or an electron (e⁻) to the crystal. At a given Fermi level each has its own stable charge, and electrons come and go at that level. A neutral defect is the lowest of its neutral state and its charged ones with their carriers given to the crystal, at the band's edge or self-trapped. Each charge has the lowest sites, shape and spin that were found for it, so a level may join states on unlike sites. Levels are thermodynamic. Stable charges, structures and unlabelled values are HSE06's. A level at or just beyond an edge is of a localised state, and may lie inside the real gap, above all where HSE06's is too narrow. Another functional's values are for the same charges, from its own valence band, and may lie outside its own gap. They're left out where no such state was obtained in it, or its lowest isn't counted. A state isn't counted if a carrier has over 30% of its weight spread on the far half of the atoms, so shallow, hydrogen-like levels are missing, and such a donor or acceptor shows as charged across the gap. Nor is one in which the host breaks down at an extreme charge, by joining its anions with more holes than the parts bring or by further atoms leaving their sites, though most that have a milder charge's shape do count, as do most pairs with v_O at +2. Such states weren't searched in full. A state's energy is its cell's less the perfect cell's, with its electrons exchanged at the valence band's top and no reservoir for its atoms. Its nearest atoms are in Å from its middle. An atom's moment is the spin in its share of the cell, which can be a neighbour's dangling bond's. A small v is a vacancy.", "notes_with_values_in_HSE06_unless_they_name_another_method": ["Some of these results are doubtful; see the notes after them."], "band_gap_eV": {"HSE06": 2.6, "PBE0": 3.3, "r2SCAN": 1.66}, "binding_energies": {"at_fixed_charge": [{"reaction": "Ga_In(+1) + F_i(+1) → Ga_In–F_i(+2)", "binding_eV": {"HSE06": 0.38, "PBE0": 0.41}}, {"reaction": "Ga_In(0) + F_i(+1) → Ga_In–F_i(+1)", "binding_eV": {"HSE06": 0.39, "PBE0": 0.39}}, {"reaction": "Ga_In(0) + F_i(0) → Ga_In–F_i(0)", "binding_eV": {"HSE06": 0.37, "PBE0": 0.37, "r2SCAN": 0.37, "r2SCAN_in_the_large_cell": 0.34}}, {"reaction": "Ga_In(0) + F_i(-1) → Ga_In–F_i(-1)", "binding_eV": {"HSE06": 0.16, "PBE0": 0.16, "r2SCAN": 0.16, "r2SCAN_in_the_large_cell": 0.14}}], "by_fermi_level_in_HSE06": [{"fermi_level": "the host's own trapped hole's", "reaction": "Ga_In(+1) + F_i(+1) → Ga_In–F_i(+2)", "binding_eV": {"HSE06": 0.38}}, {"fermi_level": "mid-gap", "reaction": "Ga_In(0) + F_i(-1) → Ga_In–F_i(-1)", "binding_eV": {"HSE06": 0.16}}, {"fermi_level": "the conduction band's bottom", "reaction": "Ga_In(0) + F_i(-1) → Ga_In–F_i(-1)", "binding_eV": {"HSE06": 0.16}}], "between_neutral_defects_in_HSE06": {"binding_eV": {"HSE06": 0.37}, "with_their_carriers_in_the_crystal": []}}, "stable_charges_in_HSE06": [2, 1, 0, -1], "charge_transition_levels": [{"transition": "(+2/+1)", "above_valence_band_eV": {"HSE06": 0.23, "PBE0": 0.63}, "below_conduction_band_in_HSE06_eV": 2.38}, {"transition": "(+1/0)", "above_valence_band_eV": {"HSE06": 0.27, "PBE0": 0.64}, "below_conduction_band_in_HSE06_eV": 2.33}, {"transition": "(0/-1)", "above_valence_band_eV": {"HSE06": 1.19, "PBE0": 1.58, "r2SCAN": 0.49, "r2SCAN_in_the_large_cell": 0.49}, "below_conduction_band_in_HSE06_eV": 1.41}], "parts_alone": {"Ga_In": {"stable_charges_in_HSE06": [1, 0], "charge_transition_levels": [{"transition": "(+1/0)", "above_valence_band_eV": {"HSE06": 0.24, "PBE0": 0.62}, "below_conduction_band_in_HSE06_eV": 2.36}]}, "F_i": {"stable_charges_in_HSE06": [1, 0, -1], "charge_transition_levels": [{"transition": "(+1/0)", "above_valence_band_eV": {"HSE06": 0.24, "PBE0": 0.61}, "below_conduction_band_in_HSE06_eV": 2.36}, {"transition": "(0/-1)", "above_valence_band_eV": {"HSE06": 0.99, "PBE0": 1.37, "r2SCAN": 0.29, "r2SCAN_in_the_large_cell": 0.3}, "below_conduction_band_in_HSE06_eV": 1.61}]}}, "states": [{"method": "HSE06", "charge": 2, "stable_for_fermi_levels_eV": [0.0, 0.23], "net_spin_μB": 3, "structure": "One Ga lies 0.50 Å from a 6-fold site of In, with 1 F at 1.85 Å and 3 O at 1.86 Å. One F lies between the sites, with 1 Ga at 1.85 Å, 8 O at 2.31 to 2.95 Å and 3 In at 2.92 Å. Those two atoms are 1.85 Å apart. Its largest moments, in μB, are 0.84 on O, 0.84 on O, 0.84 on O and 0.17 on F.", "energy_eV": {"HSE06": 1011.802}, "of_which_Kumagai_Oba_correction_eV": 0.532, "nearest_atoms": ["Ga 0.53 0.53 0.53", "F -0.53 -0.53 -0.53", "O 1.57 1.51 -0.66", "O 1.51 -0.66 1.57", "O -0.66 1.57 1.51", "O -1.44 -1.21 1.48", "O 1.48 -1.45 -1.21", "O -1.21 1.48 -1.45", "In -2.34 -2.71 0.19", "In -2.71 0.19 -2.34", "In 0.19 -2.34 -2.71", "O -3.42 -1.11 -0.73", "O -0.73 -3.42 -1.11", "O -1.11 -0.73 -3.42"], "next_state_found": {"method": "HSE06", "higher_by_eV": {"HSE06": 0.0}, "net_spin_μB": 1, "structure": "One F lies between the sites, with 1 Ga at 1.84 Å, 8 O at 2.31 to 2.95 Å and 3 In at 2.91 to 2.92 Å. One Ga lies 0.50 Å from a 6-fold site of In, with 1 F at 1.84 Å and 3 O at 1.86 Å. Those two atoms are 1.84 Å apart. Its largest moments, in μB, are -0.84 on O, 0.84 on O and 0.84 on O. With opposed moments it may be a broken-symmetry stand-in, in which case the true spin state and the gaps to other spins may differ."}}, {"method": "HSE06", "charge": 1, "stable_for_fermi_levels_eV": [0.23, 0.27], "net_spin_μB": 2, "structure": "One F lies between the sites, with 3 In at 2.16 to 2.51 Å and 4 O at 2.44 to 2.73 Å. One Ga lies on a 6-fold site of In, with 6 O at 1.93 to 2.11 Å. Those two atoms are 4.00 Å apart. Of the host's other atoms, these have drawn apart: In–O from 2.21 to 3.06 Å. Its largest moments, in μB, are 0.83 on O, 0.56 on O, 0.32 on O and 0.12 on O.", "energy_eV": {"HSE06": 1012.03}, "of_which_Kumagai_Oba_correction_eV": 0.107, "nearest_atoms": ["F 0.82 1.57 -0.92", "Ga -0.82 -1.57 0.92", "O -1.68 -2.83 2.11", "O -0.45 -0.50 -0.66", "O 0.53 -0.57 2.01", "O -2.15 -0.20 1.73", "O 0.55 -2.80 -0.05", "O -2.09 -2.38 -0.55", "In -0.89 1.08 -2.15", "In 1.85 0.81 0.87", "O 0.53 2.74 -3.10", "O 3.07 2.29 -0.07", "In 2.14 3.56 -1.67", "O -1.81 2.19 -0.58", "O 0.66 2.25 1.82", "O 0.61 -0.10 -3.25", "O 2.82 -0.49 -0.57", "O 0.56 4.53 -0.68", "In -0.77 3.56 0.77", "O 0.19 2.20 -5.53"], "next_state_found": {"method": "HSE06", "higher_by_eV": {"HSE06": 0.15}, "net_spin_μB": 2, "structure": "One Ga lies 0.31 Å from a 6-fold site of In, with 1 F at 1.87 Å and 4 O at 1.88 to 2.15 Å. One F lies between the sites, with 1 Ga at 1.87 Å, 5 O at 2.22 to 2.70 Å and 2 In at 2.55 to 2.83 Å. Those two atoms are 1.87 Å apart. Its largest moments, in μB, are 0.85 on O, 0.83 on O and 0.15 on F."}}, {"method": "HSE06", "charge": 0, "stable_for_fermi_levels_eV": [0.27, 1.19], "net_spin_μB": 1, "structure": "One F lies between the sites, with 3 In at 2.11 to 2.62 Å and 4 O at 2.34 to 2.72 Å. One Ga lies on a 6-fold site of In, with 6 O at 1.93 to 2.12 Å. Those two atoms are 3.82 Å apart. Of the host's other atoms, these have drawn apart: In–O from 2.21 to 3.15 Å. Its largest moments, in μB, are 0.84 on O and 0.10 on O.", "energy_eV": {"HSE06": 1012.301}, "of_which_Kumagai_Oba_correction_eV": 0, "nearest_atoms": ["F 0.81 1.51 -0.85", "Ga -0.81 -1.51 0.85", "O -1.66 -2.77 2.04", "O -0.47 -0.45 -0.74", "O 0.55 -0.50 1.96", "O 0.57 -2.72 -0.11", "O -2.13 -0.13 1.67", "In 1.90 0.88 0.84", "O -2.09 -2.33 -0.62", "In -0.82 1.20 -2.22", "O 3.06 2.36 -0.14", "O 0.56 2.80 -3.05", "In 2.08 3.60 -1.76", "O -1.79 2.26 -0.63", "O 0.68 2.33 1.79", "O 2.85 -0.43 -0.63", "O 0.63 -0.04 -3.32"], "next_state_found": {"method": "HSE06", "higher_by_eV": {"HSE06": 0.09}, "net_spin_μB": 1, "structure": "One Ga lies on a 6-fold site of In, with 1 F at 1.95 Å and 5 O at 1.95 to 2.13 Å. One F lies between the sites, with 1 Ga at 1.95 Å, 6 O at 2.21 to 2.74 Å and 2 In at 2.23 to 2.84 Å. Those two atoms are 1.95 Å apart. Its largest moments, in μB, are 0.85 on O."}}, {"method": "HSE06", "charge": -1, "stable_for_fermi_levels_eV": [1.19, 2.6], "net_spin_μB": 0, "structure": "One F lies between the sites, with 4 In at 2.19 to 2.58 Å and 6 O at 2.44 to 2.63 Å. One Ga lies on a 6-fold site of In, with 6 O at 1.91 to 2.09 Å. Those two atoms are 4.13 Å apart.", "energy_eV": {"HSE06": 1013.492}, "of_which_Kumagai_Oba_correction_eV": 0.15, "nearest_atoms": ["F 0.77 1.76 -0.76", "Ga -0.77 -1.76 0.76", "O 0.00 -0.58 -0.54", "O -1.62 -3.07 2.05", "O -2.07 -2.65 -0.58", "O 0.55 -0.85 2.09", "O -2.11 -0.44 1.66", "O 0.59 -3.10 -0.10", "In -0.72 0.82 -2.06", "In 1.73 0.46 0.72", "In 2.10 3.28 -1.73", "O 3.10 1.97 -0.09", "O 0.63 2.49 -3.09", "In -0.69 3.28 0.72", "O -1.81 1.92 -0.58", "O 0.70 1.98 1.82", "O 0.60 4.38 -0.66"], "next_state_found": {"method": "HSE06", "higher_by_eV": {"HSE06": 0.19}, "net_spin_μB": 0, "structure": "One F lies between the sites, with 4 In at 2.20 to 2.47 Å and 6 O at 2.45 to 2.58 Å. One Ga lies on a 6-fold site of In, with 6 O at 1.98 to 2.14 Å. Those two atoms are 3.79 Å apart."}}], "search": {"charges_tried": [-3, -2, -1, 0, 1, 2], "r2SCAN_relaxations_in_the_small_cell": 364, "r2SCAN_relaxations_in_the_main_cell": 42, "HSE06_relaxations": 32}, "host_crystal": {"lattice": "relaxed in r²SCAN", "primitive_cell_Å": ["5.0785 5.0785 5.0785", "5.0785 -5.0785 -5.0785", "-5.0785 5.0785 -5.0785"], "atoms_Å": ["In 0.0000 0.0000 0.0000", "In 0.0000 5.0785 0.0000", "In 0.0000 0.0000 -5.0785", "In 5.0785 0.0000 0.0000", "In -2.1945 5.0785 -2.5393", "In 7.2731 0.0000 -2.5393", "In 2.1945 0.0000 -2.5393", "In 2.8840 5.0785 -2.5393", "In 2.5393 2.8840 0.0000", "In 2.5393 2.1945 -5.0785", "In 7.6178 2.1945 0.0000", "In -2.5393 2.8840 -5.0785", "In 0.0000 2.5393 -7.2731", "In 5.0785 2.5393 2.1945", "In 5.0785 2.5393 -2.8840", "In 0.0000 2.5393 -2.1945", "O 0.9685 1.4232 -3.7361", "O 4.1100 3.6553 -1.3424", "O -0.9685 3.6553 -3.7361", "O 6.0471 1.4232 -1.3424", "O 0.9685 8.7339 -1.3424", "O 4.1100 -3.6553 -3.7361", "O -0.9685 6.5017 -1.3424", "O 6.0471 -1.4232 -3.7361", "O 1.3424 6.0471 -3.6553", "O 3.7361 -0.9685 -1.4232", "O 1.3424 4.1100 -1.4232", "O 3.7361 0.9685 -3.6553", "O 3.7361 6.0471 3.6553", "O 1.3424 -0.9685 -8.7339", "O 3.7361 4.1100 1.4232", "O 1.3424 0.9685 -6.5017", "O 1.4232 6.4210 0.9685", "O 3.6553 -1.3424 -6.0471", "O 3.6553 6.4210 -0.9685", "O 1.4232 -1.3424 -4.1100", "O 3.6553 3.7361 -4.1100", "O 1.4232 1.3424 -0.9685", "O 1.4232 3.7361 -6.0471", "O 3.6553 1.3424 0.9685"], "static_permittivity_in_r2SCAN_xx_yy_zz": [10.5, 10.5, 10.5], "supercells": {"small": {"atoms": 80, "nearest_image_Å": 10.2}, "main": {"atoms": 160, "nearest_image_Å": 14.4, "matrix": [[-1, 1, 0], [-1, -1, -2], [-1, -2, -1]], "k_point": [-0.02, 0.52, -0.25]}, "large": {"atoms": 320, "nearest_image_Å": 17.6}}}, "notes_on_the_results": {"notes_with_values_in_HSE06_unless_they_name_another_method": ["Ga_In–F_i(+2) is metastable: in r²SCAN the same atoms are 1.75 eV lower as another defect, which isn't counted and wasn't itself searched. There: One O lies between the sites, with 1 O at 1.35 Å and 1 Ga at 1.95 Å. One F lies 0.30 Å from a 4-fold site of O, with 3 In at 2.19 to 2.36 Å, 5 O at 2.45 to 2.82 Å and 1 Ga at 2.68 Å. One Ga lies 0.46 Å from a 6-fold site of In, with 5 O at 1.85 to 2.19 Å. Its largest moments, in μB, are 0.48 on O, 0.27 on O and 0.14 on O.", "Ga_In–F_i(+2) has another spin within 0.1 eV, so its spin is undecided.", "Ga_In–F_i(+1) is metastable: in r²SCAN the same atoms are 1.24 eV lower as another defect, which isn't counted and wasn't itself searched. There: One O lies between the sites, with 1 O at 1.48 Å and 1 Ga at 1.88 Å. One Ga lies 0.31 Å from a 6-fold site of In, with 5 O at 1.88 to 2.14 Å. One F lies 0.44 Å from a 4-fold site of O, with 3 In at 2.14 to 2.40 Å, 3 O at 2.44 to 2.70 Å and 1 Ga at 2.73 Å.", "Ga_In–F_i(+1) was, in r²SCAN, 0.72 eV lower with its parts further apart, which isn't counted.", "In r²SCAN, at some Fermi levels, the atoms of Ga_In–F_i are lower as another defect of charge +2, which isn't counted. There: One O lies between the sites, with 1 O at 1.35 Å and 1 Ga at 1.95 Å. One F lies 0.30 Å from a 4-fold site of O, with 3 In at 2.19 to 2.36 Å, 5 O at 2.45 to 2.82 Å and 1 Ga at 2.68 Å. One Ga lies 0.46 Å from a 6-fold site of In, with 5 O at 1.85 to 2.19 Å. Its largest moments, in μB, are 0.48 on O, 0.27 on O and 0.14 on O.", "F_i(+1) is metastable: in r²SCAN the same atoms are 1.06 eV lower as another defect, which isn't counted and wasn't itself searched. There: One O lies between the sites, with 1 O at 1.49 Å and 2 In at 2.11 to 2.16 Å. One F lies on a 4-fold site of O, with 4 In at 2.28 to 2.37 Å and 6 O at 2.54 to 2.93 Å. Those two atoms are 2.54 Å apart. Of the host's other atoms, these have drawn apart: O–In from 2.21 to 2.96 Å.", "In r²SCAN, at some Fermi levels, the atoms of F_i are lower as another defect of charge +1, which isn't counted. There: One O lies between the sites, with 1 O at 1.49 Å and 2 In at 2.11 to 2.16 Å. One F lies on a 4-fold site of O, with 4 In at 2.28 to 2.37 Å and 6 O at 2.54 to 2.93 Å. Those two atoms are 2.54 Å apart. Of the host's other atoms, these have drawn apart: O–In from 2.21 to 2.96 Å.", "In HSE06 the host traps a hole by itself, 0.11 eV from the band's edge, so a further one that a defect holds no more than 0.05 eV deeper isn't counted."]}, "run_times": ["search of many r²SCAN relaxations, four at a time, in the small cell, 9 runs (80 to 81 atoms): 949 to 3,127 s each on 16 vCPUs (AMD EPYC).", "r²SCAN relaxation, in the main cell, 43 runs: 64 to 745 s each on 8 vCPUs (AMD EPYC, Intel Xeon).", "HSE06 band edges, in the primitive cell (40 atoms): 15 s on 32 vCPUs (AMD EPYC).", "r²SCAN band edges, in the primitive cell, 2 runs (40 atoms): 7 to 12 s each on 32 vCPUs (AMD EPYC).", "HSE06 relaxation, in the main cell, 33 runs: 6 to 42 s each on one H100.", "r²SCAN relaxation, in the large cell: 54 s on 32 vCPUs (AMD EPYC).", "r²SCAN relaxation, in the large cell, 4 runs: 6 to 17 s each on one H100.", "PBE0 relaxation, in the main cell, 5 runs: 7 to 16 s each on one H100.", "PBE0 band edges, in the primitive cell (40 atoms): 12 s on 32 vCPUs (AMD EPYC)."]}